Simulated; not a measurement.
{"formula": "YMgNi2", "space_group": "Amm2", "property": "barrier to an atom's migration", "of": {"atom": "Ni", "mechanism": "interstitial", "path": "the easiest that leads in all three directions"}, "method": {"name": "r²SCAN in a supercell, on paths from nudged elastic bands in the learned potential PET-MAD", "program": "The DFT code, with UPET 0.3.1 and ASE 3.30 for the paths", "known_error": ""}, "notes": ["The barrier is the least energy, above the lowest form of one isolated interstitial, at which the hops that were found join into one network in three directions. The energy to make the interstitial, its binding to other defects, and zero-point motion are left out.", "The supercell has 48 atoms and repeats every 9.8 Å, with the crystal's lattice held. The interstitial is neutral, since the crystal is a metal.", "The potential's own figures, the hops' lengths and the size corrections come from structures that the learned potential PET-MAD relaxed and DFT didn't. The potential was trained on r²SCAN.", "Each energy has its own size correction, for the strain between the defect and its periodic copies, which the potential finds in a cell of 288 atoms.", "An element's sites are numbered in the order in which the structure lists them.", "The search follows a limited number of forms and hops, and can miss a lower path.", "Fixed settings of the search for hops, unless a run says otherwise: BFGS relaxes the defect's forms to 0.015 eV/Å or for 150 steps, whichever comes first. Each hop is first relaxed halfway along, in up to 5 of the roomiest ways past the atoms in between. Only hops that may bear on a barrier, and a few more, get a band, by one of those ways. Another way gets one only if its middle lies below that band's top, so a lower way can be missed. A band starts with 5 to 9 images between its ends, and has springs of 1 eV/Å² and the improved tangent. FIRE moves it to 0.3 eV/Å or for 25 steps, and then, with its top image climbing and looser limits for the others, to 0.04 eV/Å or for 80 steps. A band that passes a resting place is split there. A top image that hasn't settled is then moved on its own, by BFGS. A hop is given up if its ends relax to other places, if over 0.12 eV/Å is left on its top image, or if an atom jumps over 2.2 Å between images. In a larger cell BFGS relaxes each form and saddle to 0.01 eV/Å or for 110 steps, with a saddle kept from moving along its unstable mode, or along its band if none is found. It counts as lost there if its fastest atom's distance to one of its 4 nearest neighbours changes by over 0.3 Å. Any band still running 120 minutes into the search is stopped, and so is any relaxation at 180 minutes.", "Fixed settings of the denser bands in PET-MAD: up to 12 hops that still have no saddle, and may decide the easiest path or the barrier that was asked for, get such bands from two starts, and keep the lower. Those have 7 to 35 images between their ends, whatever number the run has set, and springs of 5 eV/Å². FIRE moves them whole for up to 250 steps, and only then do their top images climb, by BFGS. They are given up 220 minutes into the search, and in this potential the search's other two limits on time are 180 minutes longer than usual.", "Fixed settings of DFT's correction of a hop: it takes up to 10 quasi-Newton steps, which start from the potential's force constants and move no atom over 0.2 Å. They end once the next is predicted to change the energy by under 0.02 eV, or 0.06 after the last that is allowed, and that change is added. A saddle whose first forces reach 0.15 eV/Å (rms) is also tested by a step off it, if any step is left."], "values": {"barrier_in_all_three_directions_eV": 1.14, "hops_calculated_in_DFT": [{"between": "form B and form C", "atoms_move_by_Å": [2.78, 2.7], "saddle_above_the_lowest_form_eV": 1.14}, {"between": "form B and form A", "atoms_move_by_Å": [4.23, 1.19], "saddle_above_the_lowest_form_eV": 1.17}, {"between": "form C and form C", "atoms_move_by_Å": [3.93, 2.78], "saddle_above_the_lowest_form_eV": 1.21}, {"between": "form C and form A", "atoms_move_by_Å": [2.78, 2.71, 1.19], "saddle_above_the_lowest_form_eV": 1.21}, {"between": "form B and form B", "atoms_move_by_Å": [2.9, 2.7], "saddle_above_the_lowest_form_eV": 1.29}], "energy_above_the_lowest_form_eV": {"form B": 0.0, "form C": 0.05, "form A": 0.12}, "neighbours_of_the_atom_that_moves_farthest": {"at_the_limiting_saddle": "1 Ni at 2.20 Å, 1 Mg at 2.38 Å and 2 Y at 2.50 Å", "nearest_other_atom_there": "Ni at 2.58 Å", "nearest_Ni_when_it_is_on_its_lattice_site": "2 at 2.31 Å"}, "size_correction_in_the_barrier_eV": -0.04, "by_the_learned_potential_alone": {"barrier_in_all_three_directions_eV": 1.13, "energies_along_the_limiting_hop_without_size_correction_eV": [0.07, 0.43, 0.89, 1.01, 1.16, 1.23, 0.91, 0.39, 0.2], "limiting_hop_bows_by_Å": 0.3}}, "structure": {"cell": {"a": 3.828, "b": 3.806, "c": 9.768}, "sites": [["Y", "2a", 0, 0, 0], ["Mg", "2b", 0.5, 0, 0.2898], ["Ni", "2a", 0, 0, 0.7177], ["Ni", "2b", 0.5, 0, 0.5849]], "relaxed_in": "r²SCAN", "starting_structure": "a calculated one from the Alexandria database"}, "ground_state": {"method": "r²SCAN", "program": "dft", "energy_above_hull_meV_per_atom": 76, "magnetic_order": "none"}, "notes_on_the_results": {"notes": ["As the potential relaxes it, without DFT, the interstitial can rest in several forms. Form A is a pair of Ni atoms 2.34 Å apart, in place of one on a site of Ni1. Form B, which is 0.01 eV lower, is at (0.50, 0.00, 0.86), with 2 Mg at 2.36 Å, 5 Ni at 2.40 to 2.68 Å and 2 Y at 2.57 Å. Form C, which is 0.12 eV higher, is at (0.00, 0.00, 0.38), with 4 Ni at 2.39 to 2.62 Å, 2 Mg at 2.40 Å and 2 Y at 2.50 Å.", "For the lowest interstitial and 1 of the other forms, DFT's energy is that of a structure which the potential relaxed and DFT didn't, since DFT's forces on it were already small. The path also needs 1 other kind of hop, with a lower saddle, which this calculation left to the potential.", "On the potential's interstitial and saddle, r²SCAN found forces of 0.06 eV/Å (rms). Relaxing the saddle in r²SCAN moved atoms by up to 0.08 Å. That took 1 step for the saddle.", "Of 40 candidate hops, the potential has a finished band for 32. The search dropped 4 of the 40 beforehand, for lying over about 5 eV halfway or for sliding to another resting place. With no correction for the cell's size, it has the limiting hop's top at 1.23 eV. The lowest hops that this calculation left to the potential are one from form C to form A, in which 2 atoms move together, by 1.52 and 1.19 Å, with its top at 0.37 eV; one from form A to form A, in which 3 atoms move together, by 1.47, 1.19 and 1.19 Å, at 0.37 eV; one from form B to form B, in which 2 atoms move together, by 2.38 and 2.37 Å, at 0.89 eV. Those with no finished band include one from form C to form A, in which 2 atoms move, by 3.73 and 1.19 Å, whose roughly relaxed middle lies at 1.84 eV.", "The easiest path, which crosses the crystal along b, takes 0.32 eV without a size correction, by a calculation that rests partly on structures which only the potential relaxed.", "In the supercell the potential has 0.37 eV for the saddle that limits its own easiest path, and on the same structures, with no atom moved, a second potential, PET-OMat, has 0.34 eV."]}, "run_times": {"this_property": ["The learned potential PET-MAD, relaxations and nudged elastic bands for an interstitial's hops, then single points of the smaller cell in PET-OMat (49 atoms, at least 32 paths, minima and saddles relaxed again with 289 atoms): 3.6 h on 16 vCPUs (AMD EPYC).", "The learned potential PET-MAD, finite-difference Hessian to precondition DFT's steps, 8 runs (49 atoms): 24 to 63 s each on 4 vCPUs, summing to 5.0 min.", "r²SCAN single point, 14 runs (49 atoms, 72 k-points): 38 s to 3.0 min each on 16 vCPUs, summing to 27 min.", "Together these used 66 vCPU-hours."]}}